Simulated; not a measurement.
{"formula": "ZrSe2", "space_group": "P-3m1", "property": "point defect", "of": {"defect": "interstitial Se"}, "method": {"name": "r²SCAN+rVV10 supercell at one k-point, searched from several starting structures in PBEsol, corrected for its size, and set against HSE06's band edges", "program": "VASP 6.6.1, with our DFT code for the band edges and the permittivity, and pydefect 0.10.1 for the correction", "known_error": "This sort of defect wasn't checked systematically, but donors' levels deeper than 0.1 eV were 0.4 eV from measured ones on average, and anion vacancies' 0.6 eV; formation energies were 0.5 eV off for Schottky and Frenkel pairs, nearly all in halides, and a like calculation of neutral oxygen vacancies was 0.8 eV off."}, "notes": ["Charges from 0 to −2 were calculated, in a supercell of 54 atoms whose images lie 11.4 Å apart. There, at one mean-value k-point, away from Γ, VASP relaxed eleven defect structures with PBEsol, and then, with r²SCAN+rVV10, the best at each charge that the defect held. A relaxation stops, often at its first step in the second functional, once it is predicted to gain under 4 meV more in the first or 8 meV in the second, and that gain is counted. One that runs out of steps may have up to 50 meV left. The size correction (after Kumagai and Oba) uses a static permittivity of 7 to 58 by axis."], "caution": "Some of these results are doubtful; see the notes after them.", "structure": {"cell": {"a": 3.788, "c": 6.183}, "sites": [["Zr", "1a", 0, 0, 0], ["Se", "2d", "1/3", "2/3", 0.2537]], "relaxed_in": "r²SCAN+rVV10", "starting_structure": "a calculated one from the Materials Project"}, "values": {"host_band_gap_eV": 0.96, "stable_charges": [0], "further_charges_may_be_stable": true, "transition_levels": [], "formation_energy_with_fermi_level_at_valence_band_top_eV": {"0": 1.59, "-2": 4.46}, "formation_energy_with_fermi_level_in_mid_gap_eV": 1.59, "growth_for_these_energies": {"favours_the_defect": "most", "chemical_potentials_from_elements_at_0_K_eV": {"Se": -0.26}, "in_equilibrium_with": ["solid ZrSe₃ from the Materials Project"]}, "opposite_growth": {"chemical_potentials_from_elements_at_0_K_eV": {"Se": -1.41}, "in_equilibrium_with": ["solid Zr₂Se₃ (structure by analogy)"], "adds_to_formation_energy_eV": 1.15}}, "ground_state": {"method": "r²SCAN+rVV10", "program": "our DFT code", "energy_above_hull_meV_per_atom": 0, "magnetic_order": "none"}, "notes_on_the_results": {"notes": ["Aligned by the mean electrostatic potential, HSE06's valence-band top lies 0.19 eV below r²SCAN+rVV10's, and its conduction-band bottom 0.18 eV above r²SCAN+rVV10's, whose gap is 0.60 eV with the supercell's settings. Unless it is said below, a deep level stays put while those edges move, so its depth changes by that edge's shift.", "The defect is neutral at every Fermi level, with no level in the gap. No negative state was found to be stable in the gap (though the crossing (0/−2) lies only 0.47 eV inside the conduction band).", "At a charge of 0, it has 2 Se at 2.40 to 2.77 Å and 2 Zr at 2.62 to 2.74 Å, and one Se atom has moved 1.2 Å away from it.", "From its element at 0 K, whatever else that would form, it costs 0.26 eV less.", "No run was made at a positive charge, since the search stops where PBEsol shows no level of the defect's own for more holes, so such a state isn't ruled out.", "At a charge of −2, where it isn't stable, the last carriers may be the band's own, which only so small a cell holds near the defect. Only the nearest neighbours are listed, so longer bonds may be left out.", "The remaining notes are on the crystal's structure and ground state.", "At its size, the gap in r²SCAN+rVV10 is typically 20 to 40% too narrow, by our tests, and can be under half the real one."]}, "run_times": {"this_property": ["Our DFT code, r²SCAN single point, 2 runs (3 atoms): 5 s (144 k-points) and 7 s (576 k-points) on 4 vCPUs (Intel Xeon).", "Our DFT code, r²SCAN single point with band energies, 4 runs (3 atoms): from 4 s (320 k-points, bands at 12 k-points) to 9 s (320 k-points, bands at 33 k-points) on 4 vCPUs, summing to 25 s.", "Our DFT code, HSE06 single point with band energies (3 atoms, 240 k-points, bands at 3 k-points): 26 s on 16 vCPUs (AMD EPYC).", "Our DFT code, r²SCAN DFPT Γ-point phonons, permittivity and Born charges with their ground state (3 atoms, 320 k-points, 1,352-point k-mesh for the density and further k-points of its own for the field's response): 45 s on 4 vCPUs (AMD EPYC).", "pydefect, finite-size charge corrections, 6 runs: 2 to 3 s each on 4 vCPUs, summing to 17 s.", "Its runs, timed or not, include those on the perfect crystal, and any on an element, but not those behind its hull of competing phases."]}}